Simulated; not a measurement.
{"formula": "LaNi6Zn6", "space_group": "Immm", "property": "electric field gradients and quadrupole couplings", "method": {"name": "r²SCAN", "program": "our DFT code", "known_error": "In our tests on 74 crystals, 83 quadrupole couplings of various elements lay typically 10% from the measured ones, and within 25% four times in five, though small ones can be far off."}, "notes": ["The gradients are for atoms at rest. Vzz is the tensor's principal value of largest size. A coupling is the size of eQVzz/h, for the isotope's tabulated quadrupole moment Q (Stone, IAEA, INDC(NDS)-0833, 2021). A site's number counts its element's sites in the structure's order."], "caution": "Some of these results are doubtful; see the notes after them.", "values": {"sites": {"La": {"Vzz_1e21_V_per_m2": -3.23, "asymmetry": 0.0, "Vzz_axis": "along c (towards a neighbouring Zn)", "isotope": "139La", "quadrupole_coupling_size_MHz": 16.1, "highest_NQR_line_MHz": 3.44}, "Ni1": {"Vzz_1e21_V_per_m2": -4.09, "asymmetry": 0.24, "isotope": "61Ni", "quadrupole_coupling_size_MHz": 16.0, "highest_NQR_line_MHz": 8.09}, "Ni2": {"Vzz_1e21_V_per_m2": -3.81, "asymmetry": 0.59, "isotope": "61Ni", "quadrupole_coupling_size_MHz": 14.9, "highest_NQR_line_MHz": 7.88}, "Zn1": {"Vzz_1e21_V_per_m2": 6.1, "asymmetry": 0.35, "isotope": "67Zn", "quadrupole_coupling_size_MHz": 18.0, "highest_NQR_line_MHz": 5.28}, "Zn2": {"Vzz_1e21_V_per_m2": -5.83, "asymmetry": 0.15, "isotope": "67Zn", "quadrupole_coupling_size_MHz": 17.2, "highest_NQR_line_MHz": 5.13}, "Zn3": {"Vzz_1e21_V_per_m2": -7.77, "asymmetry": 0.29, "isotope": "67Zn", "quadrupole_coupling_size_MHz": 22.9, "highest_NQR_line_MHz": 6.76}}}, "structure": {"cell": {"a": 4.919, "b": 8.316, "c": 8.617}, "sites": [["La", "2a", 0, 0, 0], ["Ni", "4h", 0, 0.2656, 0.5], ["Ni", "8k", 0.25, 0.25, 0.25], ["Zn", "4g", 0, 0.3469, 0], ["Zn", "4i", 0, 0, 0.3541], ["Zn", "4j", 0.5, 0, 0.2141]], "relaxed_in": "r²SCAN", "starting_structure": "a calculated one from the Alexandria database"}, "ground_state": {"method": "r²SCAN", "program": "our DFT code", "energy_above_hull_meV_per_atom": 54, "magnetic_order": "none"}, "notes_on_the_results": {"notes": ["The gradient at Ni1 and Ni2 is less sure than the known error says. In our repeats of gradients over 0.3 × 10²¹ V/m² that passed our other checks, our DFT code's and VASP's sizes differed by over a quarter at 17 of 48 sites of Ni and 12 of 44 of Ir, against 4% of all others.", "At Ni1, Ni2, Zn1, Zn2 and Zn3, a coarser mesh of k-points may change the gradient by up to a quarter, or by 0.04 × 10²¹ V/m² where it is small."]}, "run_times": {"this_property": ["Our DFT code, r²SCAN single point with electric field gradients, 2 runs (13 atoms): 16 s (500 k-points) and 35 s (1,215 k-points) on 16 vCPUs (AMD EPYC)."]}}